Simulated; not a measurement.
{"material": "amorphous Si₅₄H₃₄N₁₂ at 2.168 g/cm³", "nominal_atomic_percent": {"H": 34.0, "N": 12.0, "Si": 54.0}, "how_its_cells_were_made": "Learned potentials (NEPs) cooled 6 melts of about 130 atoms (starting temperature 2600 to 3000 K) at 6 to 23 K/ps, at the stated density. Of several coolings of each, the amorphous one of lowest energy was annealed by the learned potential PET-MAD. The amorphous ones were 5 from NEP89 and 1 from the NEP fitted to PBEsol. VASP, in r²SCAN+rVV10 without spin, then relaxed each glass's atoms at 0 K. Springs hindered gas molecules from forming while it was hot. The density is an input. So fast a quench leaves far more dangling bonds than a real film has, and the composition may really crystallise or unmix.", "cells": 6, "density": {"method": "It's an input.", "g_per_cm3": 2.17}, "pressure": {"method": "The static pressure at that density, in r²SCAN+rVV10 by our DFT code.", "known_error": "It was within 1.5 GPa of VASP's in 19 films. It depends on the quench, and isn't a prediction of a deposited film's stress.", "gpa": 3.6}, "thermal_conductivity": {"method": "Calculated by the harmonic theory of Allen and Feldman, in r²SCAN+rVV10 without spin, by our plane-wave PAW DFT code. That relaxed each cell's atoms again at its volume, to 0.003 eV/Å, and found its force constants by perturbation theory, at 500 eV and the k-point (¼, ¼, ¼). They were interpolated to 4×4×4 wavevectors, with the long-ranged forces of the Born charges. Those forces are left out in cells 2 and 4, where the filled and empty levels at that k-point, which may be a defect's, lie within 0.5 eV, and the levels there are smeared by 0.05 eV. A mode's diffusivity sums its couplings to the others by the heat flux, and we gave that sum's delta function a Gaussian's standard deviation of 1.2 to 1.3 meV, which is four spacings of the lower half of the modes. The modes have Bose–Einstein statistics, and the structure is frozen at every temperature. Anharmonicity, the long free paths of sound waves, any electrons' heat and a film's interfaces are left out.", "known_error": "It failed its check, and can read far too low. For 17 films of silicon nitride, silicon and carbon at room temperature, it gave a median 0.7 of the measured value, and 0.4 to 1.0 for eight in ten. It told them apart no better than one constant does. Hydrogenated silicon came out at a third of the measured value, and a bulk diamond-like carbon at under a tenth. Three carbon films read 0.8 to 1.5 at room temperature, and 0.4 to 0.9 at 100 K.", "numerical_tests": "In tests on ten networks' cells, more k-points moved the value at 300 K by 1% or less, and the Born charges' forces by up to 3%. Twice the atoms raised silicon's by 11%. VASP's force constants, with our own sum, agreed within about 1% in one cell.", "cautions": ["Some of these results are doubtful; see the notes after them."], "at_300_k_w_per_m_k": 0.59, "its_standard_error_over_the_cells": 0.02, "by_cell_at_300_k_w_per_m_k": {"1": 0.607, "2": 0.588, "3": 0.639, "4": 0.572, "5": 0.522, "6": 0.611}, "thermal_diffusivity_at_300_k_mm2_per_s": 0.322, "by_temperature_w_per_m_k": {"100 K": 0.344, "150 K": 0.45, "200 K": 0.516, "250 K": 0.56, "300 K": 0.59, "400 K": 0.627, "500 K": 0.647, "600 K": 0.66}, "notes_on_the_results": {"cautions": ["In cells 3, 5 and 6, halving or doubling the Gaussian changes the value at 100 K by 10 to 13%."]}}, "minimum_thermal_conductivity": {"method": "Cahill and Pohl's formula, for comparison, with the speeds of sound from Voigt's averages of VASP's r²SCAN+rVV10 elastic constants. For those a learned potential proposed how the ions follow a strain.", "known_error": "For 17 films, the value at 300 K was a median 0.75 of the measured one, and 0.55 to 1.5 for eight in ten. It told them apart no better than one constant does.", "longitudinal_and_transverse_speeds_km_per_s": [7.21, 4.02], "at_300_k_w_per_m_k": 1.2, "at_high_temperature_w_per_m_k": 1.5}, "thermodynamics": {"method": "Our harmonic sums over the same r²SCAN+rVV10 modes of our DFT code, at constant volume.", "known_error": "They weren't checked against measurements. They leave out anharmonicity, expansion, the glass transition and the configurational entropy.", "heat_capacity_j_per_g_k": {"100 K": 0.295, "150 K": 0.469, "200 K": 0.621, "250 K": 0.745, "300 K": 0.845, "400 K": 0.989, "500 K": 1.08, "600 K": 1.15}, "vibrational_entropy_at_300_k_j_per_k_and_mole_of_atoms": 13.4, "zero_point_energy_mev_per_atom": 126.0}, "vibrations": {"method": "Our sums over the same harmonic r²SCAN+rVV10 modes and Allen–Feldman diffusivities of our DFT code, with the cells pooled. A participation ratio is 1 where all atoms share a mode's energy equally.", "known_error": "They weren't checked against measurements. In four cells of various glasses, VASP's wavenumbers agreed within about 5 cm⁻¹ (root mean square). So small a cell describes the lowest band poorly, and overstates a localised mode's participation ratio.", "columns": ["per cent of the modes", "their mean diffusivity in mm²/s", "per cent of the conductivity at 300 K", "their mean participation ratio at Γ", "per cent of the infrared intensity at Γ, by the Born charges of cells 1, 3, 5 and 6"], "by_wavenumber_per_cm": {"0 to 200": [18.9, 0.616, 60.1, 0.33, 1.0], "200 to 400": [19.6, 0.31, 27.6, 0.31, 2.7], "400 to 600": [22.4, 0.118, 9.3, 0.21, 7.0], "600 to 800": [13.2, 0.062, 1.9, 0.09, 25.2], "800 to 1000": [11.7, 0.062, 1.0, 0.11, 37.1], "1000 to 1200": [2.5, 0.029, 0.1, 0.05, 4.3], "1200 to 1400": [0.2, 0.0, 0.0, 0.01, 0.1], "1400 to 1600": [0.3, 0.059, 0.0, 0.01, 4.7], "1600 to 1800": [0.1, 0.004, 0.0, 0.01, 1.2], "1800 to 2000": [0.3, 0.001, 0.0, 0.01, 1.1], "2000 to 2200": [5.4, 0.005, 0.0, 0.01, 8.6], "2200 to 2400": [4.8, 0.004, 0.0, 0.01, 5.2], "3200 to 3400": [0.1, 0.0, 0.0, 0.01, 0.3], "3400 to 3600": [0.4, 0.0, 0.0, 0.01, 0.7]}}, "dielectric_response": {"method": "Perturbation theory in r²SCAN+rVV10 by our DFT code, on a shifted 2×2×2 mesh, with the ions' part from the harmonic modes at Γ. One soft mode can dominate that part in a cell, so these are medians over cells 1, 3, 5 and 6.", "known_error": "These weren't checked against measurements, and defect levels in a quenched cell's gap can inflate them. In 16 cells the electronic constant was a median 7% above that of a method in VASP, and the static one 11%.", "electronic_dielectric_constant": 9.27, "static_dielectric_constant": 11.7, "mean_born_charges_e": {"H": -0.53, "N": -2.96, "Si": 0.98}}, "run_times": ["r²SCAN+rVV10 relaxation, perturbation theory with a field and Allen–Feldman sums in our DFT code, 4 runs (130 to 131 atoms): 1,732 to 1,938 s each on 16 vCPUs (AMD EPYC).", "r²SCAN+rVV10 relaxation, perturbation theory and Allen–Feldman sums in our DFT code, 2 runs (130 to 131 atoms): 1,540 to 1,733 s each on 16 vCPUs (AMD EPYC)."]}